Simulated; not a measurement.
{"formula": "C5H6AuCl2N11", "space_group": "P-1", "property": "Bader charges", "method": {"name": "r²SCAN+rVV10, with Bader's analysis of the density", "program": "our DFT code", "known_error": "In our tests on over 100 crystals, our DFT code's and VASP's mean charges of an element differed by 0.01 e in the median, and by about 0.3 e at most, in perchlorates, where our DFT code's match a calculation with all the electrons."}, "notes": ["Sites are numbered by element in the order of the structure's list, and are given only where an element's atoms differ by 0.05 e or more.", "A Bader charge is not an oxidation state: in a salt it's usually smaller, and in an alloy it also counts how the atoms share the space.", "Our own script averages the atoms' charges, and gives any maximum of the density on a bond between two like atoms of a non-metal or metalloid to those atoms.", "The values leave out spin–orbit coupling.", "The remaining notes are on the crystal's structure and ground state.", "r²SCAN makes azides too stable beside N₂. So an azide can seem stable though the real one would release energy by giving off N₂.", "In a crystal of molecules, the gap in r²SCAN+rVV10 was typically 35 to 45% narrower than by G₀W₀ in our tests."], "values": {"mean_charges_e": {"Au": 0.93, "C": 0.56, "N": -0.37, "H": 0.09, "Cl": -0.13}, "charges_of_unlike_sites_e": {"C1": 0.29, "C2": 0.6, "C3": 1.0, "C4": 0.61, "C5": 0.3, "N1": -0.01, "N2": -0.19, "N3": -0.26, "N4": -1.3, "N5": -0.32, "N6": -0.2, "N7": -1.29, "N8": -0.01, "N9": -0.26, "N10": -0.01, "N11": -0.21}, "mean_basin_volumes_Å3": {"Au": 19.5, "C": 8.4, "N": 13.8, "H": 5.9, "Cl": 27.4}}, "structure": {"cell": {"a": 7.214, "b": 7.948, "c": 11.155, "alpha": 93.43, "beta": 100.34, "gamma": 98.29}, "sites": [["Au", "2i", 0.2389, 0.1454, 0.0833], ["C", "2i", 0.0994, 0.0628, 0.3578], ["C", "2i", 0.2104, 0.3713, 0.4262], ["C", "2i", 0.2636, 0.2844, 0.2439], ["C", "2i", 0.3007, 0.5082, 0.3803], ["C", "2i", 0.4292, 0.5585, 0.1878], ["N", "2i", 0.016, 0.3337, 0.7945], ["N", "2i", 0.064, 0.3286, 0.8976], ["N", "2i", 0.1072, 0.3366, 0.0078], ["N", "2i", 0.1887, 0.234, 0.3408], ["N", "2i", 0.1945, 0.0125, 0.9136], ["N", "2i", 0.2484, 0.8756, 0.9069], ["N", "2i", 0.3341, 0.4518, 0.2678], ["N", "2i", 0.2947, 0.7454, 0.8916], ["N", "2i", 0.3678, 0.9546, 0.1599], ["N", "2i", 0.3975, 0.9837, 0.6608], ["N", "2i", 0.4873, 0.9934, 0.2521], ["H", "2i", 0.0503, 0.9367, 0.6383], ["H", "2i", 0.1093, 0.9762, 0.281], ["H", "2i", 0.1739, 0.0233, 0.4428], ["H", "2i", 0.3282, 0.6271, 0.1344], ["H", "2i", 0.4884, 0.4764, 0.1283], ["H", "2i", 0.4554, 0.352, 0.7555], ["Cl", "2i", 0.1434, 0.3566, 0.5625], ["Cl", "2i", 0.3663, 0.7094, 0.4449]], "relaxed_in": "r²SCAN+rVV10", "starting_structure": "a measured one from the Crystallography Open Database"}, "ground_state": {"method": "r²SCAN+rVV10", "program": "our DFT code", "energy_above_hull_meV_per_atom": 525, "magnetic_order": "none"}, "notes_on_the_results": {"notes": ["The basins leave out 2% of the cell, where the density is under 0.001 electrons per bohr³."]}, "run_times": {"this_property": ["Our DFT code, r²SCAN+rVV10 single point with Bader charges (50 atoms, 75 k-points): 33 s on 16 vCPUs (Intel Xeon)."]}}